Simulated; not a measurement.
{"formula": "YNbO4", "space_group": "C2/c", "property": "point defect", "of": {"defect": "Nb on Y's site"}, "method": {"name": "r²SCAN supercell at one k-point, searched from several starting structures in PBEsol, relaxed in VASP, given its energies by single points in our DFT code, corrected for its size, and set against HSE06's band edges", "program": "VASP 6.6.1 for the supercells' structures, with our DFT code for their energies, our DFT code for the band edges and the permittivity, and pydefect 0.10.1 for the correction", "known_error": "This sort of defect wasn't checked systematically, but donors' levels deeper than 0.1 eV were 0.4 eV from measured ones on average, and anion vacancies' 0.6 eV; formation energies were 0.5 eV off for Schottky and Frenkel pairs, nearly all in halides, and a like calculation of neutral oxygen vacancies was 0.8 eV off. All those tests but the oxygen vacancies' had VASP's energies for the supercells, and not our DFT code's. The cells weren't relaxed again in our DFT code, which would usually change the energies only slightly. A capture's relaxation and emission peak are more sensitive to that."}, "notes": ["Charges from +2 to −2 were calculated, in a supercell of 60 atoms whose images lie 9.8 Å apart. There, at one mean-value k-point, away from Γ, VASP relaxed 19 defect structures with PBEsol, and then, with r²SCAN, the best at each charge that the defect held. A relaxation stops, often at its first step in the second functional, once it is predicted to gain under 4 meV more in the first or 8 meV in the second, and that gain is counted. One that runs out of steps may have up to 50 meV left. The size correction (after Kumagai and Oba) uses a static permittivity of 13 to 30 by axis.", "Where Nb has a partly filled d or f shell, its levels are less sure, since r²SCAN misplaces such a shell.", "The remaining notes are on the crystal's structure and ground state.", "In a wide-gap oxide of Ti, V, Nb, Ta, Mo or W, the gap in r²SCAN is typically 0 to 15% below the measured edge of absorption, by our tests."], "caution": "Some of these results are doubtful; see the notes after them.", "values": {"host_band_gap_eV": 5.24, "stable_charges": [2, 1, 0], "further_charges_may_be_stable": true, "transition_levels": [{"charges": "+2/+1", "above_valence_band_eV": 3.34, "below_conduction_band_eV": 1.9}, {"charges": "+1/0", "above_valence_band_eV": 4.14, "below_conduction_band_eV": 1.1}], "formation_energy_with_fermi_level_at_valence_band_top_eV": {"+2": -6.16, "+1": -2.82, "0": 1.31}, "formation_energy_with_fermi_level_in_mid_gap_eV": -0.92, "growth_for_these_energies": {"favours_the_defect": "most", "chemical_potentials_from_elements_at_0_K_eV": {"Nb": -0.74, "Y": -4.77}, "in_equilibrium_with": ["solid NbO₂ from the Materials Project"]}, "opposite_growth": {"chemical_potentials_from_elements_at_0_K_eV": {"Nb": -8.34, "Y": -8.04}, "in_equilibrium_with": ["O₂ gas at 1000 K and 1 bar", "solid Y₁₁Nb₃O₂₄ (structure by analogy)"], "adds_to_formation_energy_eV": 4.32}, "unpaired_electrons": {"+2": 0, "+1": 1, "0": 2}, "capture_of_a_carrier": {"charge_before": 1, "captures": "hole", "zero_phonon_line_eV": 3.34, "relaxation_energy_eV": 0.88, "mean_phonon_energy_meV": 71, "huang_rhys_factor": 12.4, "classical_barrier_to_nonradiative_capture_eV": 1.73, "emission_peak_if_radiative_eV": 2.46, "emission_width_at_300_K_eV": 0.62}}, "structure": {"cell": {"a": 7.084, "b": 10.985, "c": 5.093, "beta": 131.81}, "sites": [["Y", "4e", 0, 0.1285, 0.25], ["Nb", "4e", 0, 0.6081, 0.25], ["O", "8f", 0.1604, 0.2896, 0.6617], ["O", "8f", 0.2469, 0.4675, 0.2017]], "relaxed_in": "r²SCAN", "starting_structure": "a measured one from the Crystallography Open Database"}, "ground_state": {"method": "r²SCAN", "program": "our DFT code", "energy_above_hull_meV_per_atom": 0, "magnetic_order": "none"}, "notes_on_the_results": {"notes": ["Aligned by the mean electrostatic potential, HSE06's valence-band top lies 0.71 eV below r²SCAN's, and its conduction-band bottom 0.43 eV above r²SCAN's, whose gap is 4.10 eV with the supercell's settings. Unless it is said below, a deep level stays put while those edges move, so its depth changes by that edge's shift.", "The formation energies and levels are from single points in our DFT code with r²SCAN, at the same k-point, on the structures that VASP relaxed: the perfect cell's and the defect's at charges of +2, +1, 0, −1 and −2. The elements' energies are our DFT code's too, as the chemical potentials are. The structures, the spins, the orbitals that decide which states count and the relaxation that follows a capture are VASP's. So are r²SCAN's own gap and band edges above, and the energy by which the perfect crystal traps a carrier, which therefore compares only roughly with the energies here.", "It isn't clear whether one of its orbitals shifts with a band edge from r²SCAN to HSE06, which leaves its acceptor level (between 4.73 and 5.24 eV above the valence-band top) unsettled.", "At a charge of +2, it has 8 O at 2.05 to 2.29 Å, where Y had 8 O at 2.31 to 2.41 Å. At a charge of +1, with one unpaired electron and 87% of the atoms' spin on one Nb, it has 8 O at 2.17 to 2.27 Å, where Y had 8 O at 2.31 to 2.41 Å. At a charge of 0, with two unpaired electrons and 75% of the atoms' spin on one Nb, it has 8 O at 2.19 to 2.35 Å, where Y had 8 O at 2.31 to 2.41 Å. At a charge of −2, with two unpaired electrons and 84% of the atoms' spin on three Nb, it has 8 O at 2.12 to 2.56 Å, where Y had 8 O at 2.31 to 2.41 Å.", "At a charge of +1 the defect can capture a hole from the valence-band top, which frees 3.34 eV. The atoms then move, by 2.3 amu^½ Å in mass-weighted distance, and give 0.88 eV to phonons, so the emission peaks at 2.46 eV. Of that relaxation, 0.39 eV is the correction for the cell's size, mostly for the ions' polarisation beyond it. The motion and its forces are only those within the cell. By the forces that set off that motion, the phonons' mean energy is 71 meV, and so the Huang–Rhys factor is 12. That makes the band 0.59 eV wide at half its height in the cold, and 0.62 eV at 300 K. The two states' parabolas cross 1.7 eV up, which is the classical barrier to capture without light. Any error in HSE06's gap passes into these energies. Stiff modes rule the phonons' mean energy, so the Huang–Rhys factor is a lower bound. The hole is taken from its band's edge, though by this method it first traps itself in this crystal, by 0.35 eV, which would lower the zero-phonon line by as much. In our tests in GaN, this method's emission peaks were 0.15 to 0.9 eV too low.", "At a charge of −2, but for the move of the conduction-band bottom to HSE06's, electrons are bound hardly more deeply than in the perfect crystal, if at all, and may lie on the host. So that charge isn't counted. The charge −1 misses being stable by 0.30 eV. But its electron is taken to move with the conduction-band bottom from r²SCAN to HSE06, which adds 0.43 eV, while those at −2 aren't, in much the same structure. So it may be stable, and its energy and levels aren't settled. Whether a charge more negative than 0 is stable isn't known, since that turns on an energy that this method can't give.", "These numbers aren't settled, and are only for information. With the Fermi level at the valence-band top, the formation energy came out at 6.46 eV at a charge of −1 and 11.01 eV at −2. Counted from the valence-band top, the runs put the level (0/−2) at 4.85 eV.", "O₂ is taken as no richer than at 1000 K and 1 bar, and all else is at 0 K. With the Fermi level less than 3.08 eV above the valence-band top its energy is below zero, so it would form until it had pushed the Fermi level back.", "Each charge's spin was chosen in PBEsol, at a k-point that splits degenerate levels, so a higher one may be the true one. Places off the site weren't searched at a charge of +2, and so small an ion may lie lower at one. Only the nearest neighbours are listed, so longer bonds may be left out. In such a compound of Nb, HSE06's gap may be too wide as well as too narrow, and the levels' depths err with it. The edges' error also passes into the formation energies of charged states, and of those with a shallow or localised carrier."]}, "run_times": {"this_property": ["Our DFT code, r²SCAN single point, 7 runs: from 4 s (12 atoms, 75 k-points) to 2.1 min (60 atoms, 1 k-point, spin-polarised, charged cell) on 4 vCPUs (Intel Xeon), summing to 9.3 min.", "Our DFT code, HSE06 single point with band energies (12 atoms, 45 k-points, bands at 6 k-points): 35 s on 16 vCPUs (Intel Xeon).", "Our DFT code, r²SCAN single point with band energies (12 atoms, 128 k-points, bands at 4 k-points): 9 s on 4 vCPUs (Intel Xeon).", "Our DFT code, r²SCAN DFPT Γ-point phonons, permittivity and Born charges with their ground state (12 atoms, 75 k-points): 2.4 min on 16 vCPUs (Intel Xeon).", "pydefect, finite-size charge corrections, 19 runs: 2 to 3 s each on 4 vCPUs (AMD EPYC), summing to 42 s.", "Its runs, timed or not, include those on the perfect crystal, and any on an element, but not those behind its hull of competing phases."]}}